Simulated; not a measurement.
{"formula": "GaAl3P4", "space_group": "P-43m", "property": "a dopant's or impurity's charge states, levels and formation energy", "of": {"defect": "B on Al's site"}, "series": ["Guests on Al's site in GaAl3P4 (P-43m)", "B on Al's site in different crystals"], "results": {"r²SCAN": {"method": {"name": "r²SCAN supercell at one k-point, searched from several starting structures in PBEsol, corrected for its size, and set against HSE06's band edges, with the energies of the states that are stable or nearly so from a larger supercell of 96 atoms", "program": "VASP 6.6.1 for the supercells and the alignment of the band edges, and our DFT code for the host's permittivities, gap in HSE06 and competing phases, with our own scripts for the search, the relaxations and the size correction", "known_error": "As it's run here, against 16 measured levels of s and p elements on a site (12 in Si or Ge), this method was 0.09 eV off on average, or 7% of the gap (34% at worst), where guessing mid-gap is 31% off. That passed our mark. It gave no value for 2 more. The tests of the method as it's run here weren't blind: the calculation, and our rules for which values count, were refined after results on those cases had been seen, though nothing was fitted to them. Formation energies were checked only for 8 interstitial 3d metals in Si, and were 0.43 eV (16%) from measured ones on average, and mostly too low.", "formation_energies": "They are VASP's, all lowered by 0.01 eV, which is our DFT code's difference from it on single points at a charge of 0, each with its own elements. That is because VASP's PAW files here are lighter."}, "values": {"host_band_gap_in_HSE06_eV": 2.31, "stable_charges": [0], "transition_levels": [], "formation_energy_with_fermi_level_at_valence_band_top_eV": {"+2": 2.0, "0": 1.38}, "formation_energy_with_fermi_level_in_mid_gap_eV": 1.38, "growth_for_these_energies": {"favours_the_defect": "most", "chemical_potentials_from_elements_at_0_K_eV": {"B": -0.26, "Al": -0.79}, "in_equilibrium_with": ["solid BP from the Materials Project", "solid AlP from the Materials Project"]}}, "bader_charges": {"method": "Bader's partition of r²SCAN's density in our DFT code, on VASP's structures and spins, in units of e. They are usually much smaller than formal charges.", "by_the_cell's_charge": {"0": {"guest": 0.56, "atom_that_it_replaces": 2.21, "nearest_neighbours": [{"element": "P", "count": 4, "mean_charge": -1.44, "in_the_perfect_crystal": -1.89}]}}}, "second_code": {"method": "Our DFT code repeated the stable states in r²SCAN as single points on VASP's structures and spins, with its own PAW files and its own energies of the elements. It then searched each for a lower electronic state, with the spin free and the atoms held. The structures, the band edges, any change in a larger supercell and any hydrogen-like estimate are taken from the first calculation, so those aren't checked.", "formation_energy_from_the_elements_in_mid_gap": {"VASP_eV": 1.92, "dft_eV": 1.91, "difference_as_percent": -0.6}, "search_by_charge": {"0": "It found no state more than 0.05 eV lower."}}}, "HSE06": {"method": {"name": "HSE06 supercell at one k-point, with the atoms relaxed from where r²SCAN left them after a search in PBEsol, and corrected for its size, with r²SCAN's changes of energy in a larger supercell of 96 atoms", "program": "Our DFT code, after the semilocal runs in VASP 6.6.1, with our own scripts for the search, the relaxations and the size correction", "known_error": "As it's run here, against 18 measured levels of s and p elements on a site (13 in Si or Ge), this method was 0.08 eV off on average, or 9% of the gap (36% at worst), and mostly too high, where guessing mid-gap is 32% off. That passed our mark. The tests of the method as it's run here weren't blind: the calculation, and our rules for which values count, were refined after results on those cases had been seen, though nothing was fitted to them."}, "values": {"host_band_gap_eV": 2.31, "stable_charges": [0], "transition_levels": []}}, "DD-RSH-CAM": {"method": {"name": "DD-RSH-CAM supercell at one k-point, with the atoms relaxed from where r²SCAN left them after a search in PBEsol, and corrected for its size, with r²SCAN's changes of energy in a larger supercell of 96 atoms", "program": "Our DFT code, after the semilocal runs in VASP 6.6.1, with our own scripts for the search, the relaxations and the size correction", "known_error": "As it's run here, against 16 measured levels of s and p elements on a site (13 in Si or Ge), this method was 0.10 eV off on average, or 10% of the gap (42% at worst), and mostly too high, where guessing mid-gap is 31% off. That passed our mark. It gave no value for 2 more. The tests of the method as it's run here weren't blind: the calculation, and our rules for which values count, were refined after results on those cases had been seen, though nothing was fitted to them."}, "values": {"host_band_gap_eV": 2.46, "stable_charges": [0], "transition_levels": []}}}, "agreement": "The functionals r²SCAN, HSE06 and DD-RSH-CAM agree that this defect stays neutral, with no donor or acceptor level. These results aren't independent: the hybrids start from r²SCAN's structures and spins, or from each other's, and try no other charge, and r²SCAN takes HSE06's band edges.", "formation_energy_from_the_elements_in_mid_gap": {"about": "The guest comes from its element at 0 K, and any atom that it replaces returns to its own, so no compound limits their chemical potentials. The Fermi level is in the middle of HSE06's gap, and each method has its own lowest charge there. The elements have r²SCAN's structures and magnetic orders in each method, but for weak moments and moves worth under 0.05 eV, and any change that r²SCAN found in a larger supercell is added in each. Unless it's noted otherwise, the r²SCAN and rev-vdW-DF2 values are VASP's, shifted by our DFT code's difference from it on single points in r²SCAN. The HSE06 value comes from the same code and supercells as its levels, with no dispersion forces. The rev-vdW-DF2 value comes from single points in VASP on r²SCAN's structures and spins, at each charge within 0.5 eV of the lowest in r²SCAN. HSE06's and rev-vdW-DF2's formation energies haven't been checked against measurements.", "r²SCAN": {"program": "VASP, shifted towards our DFT code", "charge": 0, "energy_eV": 1.91}, "HSE06": {"program": "our DFT code", "charge": 0, "energy_eV": 1.91, "by_charge_with_fermi_level_at_valence_band_top_eV": {"0": 1.91}}, "rev-vdW-DF2": {"program": "VASP, shifted towards our DFT code", "charge": 0, "energy_eV": 1.61}, "agreement": {"on_the_sign": "they agree", "spread_eV": 0.3, "spread_as_percent_of_the_mean_size": 17}}, "explaining_quantities": {"about": "These are for the first supercell, and the charges that came out stable, except those whose energy is only an estimate. Each functional relaxes from the last one's structure, and stops once it's predicted to gain under 8 meV more (16 in r²SCAN, after its first step), so distances may be a few hundredths of an Å off its own minimum, or still the last one's. One k-point can split bonds that should be equal, by as much as 6% for a soft centre in a narrow gap, and so a splitting of that size doesn't show a real distortion. A guest's move off its site may be false too. Orbitals are Kohn–Sham ones at the supercell's one k-point, which misses the band edges, and count from that functional's own valence-band top with no correction for the cell's charge, so they aren't transition levels. The nearest atoms needn't all be bonded.", "host_band_edges_on_r²SCAN's_structure_with_the_mean_potentials_aligned": {"r²SCAN": {"valence_band_top_eV": 0.0, "conduction_band_bottom_eV": 1.94}, "HSE06": {"valence_band_top_eV": -0.29, "conduction_band_bottom_eV": 2.02}}, "host_static_permittivity_in_r²SCAN_principal_values": [10.0, 10.0, 10.0], "r²SCAN": {"moments_and_shares": "within VASP's atomic spheres", "nearest_atoms_of_the_replaced_atom_Å": {"P": [2.37, 2.37, 2.37, 2.37]}, "by_charge": {"0": {"no_atom_moved_in_this_functional": true, "nearest_atoms_Å": {"P": [2.06, 2.06, 2.06, 2.07]}, "guest_off_its_site_Å": 0.01, "largest_move_of_a_host_atom_Å": 0.31, "the_cell's_moment_μB": 0, "highest_filled_orbital": {"eV": -0.4, "percent_on_the_guest": 0}, "lowest_empty_orbital": {"eV": 2.34, "percent_on_the_guest": 6}}}}, "HSE06": {"moments_and_shares": "Hirshfeld's and Voronoi's, in our DFT code", "nearest_atoms_of_the_replaced_atom_Å": {"P": [2.37, 2.37, 2.37, 2.37]}, "by_charge": {"0": {"nearest_atoms_Å": {"P": [2.07, 2.07, 2.07, 2.07]}, "guest_off_its_site_Å": 0.01, "largest_move_of_a_host_atom_Å": 0.31, "the_cell's_moment_μB": 0, "highest_filled_orbital": {"eV": -0.44, "percent_on_the_guest": 1}, "lowest_empty_orbital": {"eV": 2.75, "percent_on_the_guest": 3}}}}, "DD-RSH-CAM": {"moments_and_shares": "Hirshfeld's and Voronoi's, in our DFT code", "nearest_atoms_of_the_replaced_atom_Å": {"P": [2.37, 2.37, 2.37, 2.37]}, "by_charge": {"0": {"nearest_atoms_Å": {"P": [2.06, 2.06, 2.06, 2.07]}, "guest_off_its_site_Å": 0.01, "largest_move_of_a_host_atom_Å": 0.31, "the_cell's_moment_μB": 0, "highest_filled_orbital": {"eV": -0.43, "percent_on_the_guest": 1}, "lowest_empty_orbital": {"eV": 2.93, "percent_on_the_guest": 3}}}}}, "structure": {"host": {"relaxed_in": "r²SCAN", "relaxed_by": "our DFT code", "cell": {"a": 5.473}, "sites": [["Ga", "1a", 0, 0, 0], ["Al", "3c", 0, 0.5, 0.5], ["P", "4e", 0.2502, 0.2502, 0.2502]], "starting_structure": "an ordered model of a disordered alloy, made by putting other elements into a structure from the Materials Project or the Crystallography Open Database and relaxing it with the learned potential PET-OMat"}, "defect_in_r²SCAN": {"supercell_vectors_Å": [[-5.473, -5.473, 5.473], [-5.473, 5.473, 5.473], [-5.473, 0.0, -10.945]], "the_16_nearest_atoms_from_the_guest_by_charge_Å": {"0": [["P", -1.2, -1.18, 1.19], ["P", -1.2, 1.19, -1.18], ["P", 1.2, 1.19, 1.19], ["P", 1.2, -1.18, -1.2], ["Ga", 0.01, -2.66, 2.66], ["Ga", -0.01, -2.66, -2.66], ["Ga", -0.02, 2.66, 2.67], ["Ga", 0.01, 2.66, -2.67], ["Al", 2.68, 2.67, -0.03], ["Al", 2.67, -2.67, 0.01], ["Al", 2.68, -0.01, 2.67], ["Al", -2.68, 2.67, 0.02], ["Al", -2.68, -0.01, -2.67], ["Al", -2.68, -2.67, -0.01], ["Al", -2.68, 0.01, 2.69], ["Al", 2.68, 0.01, -2.69]]}}}, "notes": {"on all the methods": ["Charges from +2 to −2 were calculated, in a supercell of 48 atoms whose images lie 9.5 Å apart. There, at one mean-value k-point, away from Γ, VASP relaxed 21 defect structures with PBEsol, and then, with r²SCAN, the best at each charge that the defect held. A relaxation stops, often at its first step in the second functional, once it is predicted to gain under 4 meV more in the first or 8 meV in the second (16 after its first step), and that gain is counted. One that runs out of steps may have up to 50 meV left. The size correction (after Kumagai and Oba) uses a static permittivity of 10.0. Of the structures in PBEsol, 4 began from random distortions, at a charge of 0. Where PBEsol left other forms near the best there, the lowest few were relaxed in r²SCAN too. Last, one in PBEsol began from the best structure of a nearby charge. That stage found no clearly lower state that is counted.", "An electron that might trap itself beside it wasn't sought.", "Only the nearest neighbours are listed, so longer bonds may be left out.", "Every value leaves out spin–orbit coupling, which in r²SCAN narrows the host's gap by 0.02 eV (1%).", "The host was relaxed with its symmetry kept. On a coarser k-mesh that both codes took, VASP's gap with the supercell's PAW files differs from our DFT code's in HSE06 by +0.003 eV (+0.1%), and in DD-RSH-CAM by +0.009 eV (+0.4%).", "DD-RSH-CAM's share of exact exchange comes from the electronic permittivity in r²SCAN, and wasn't made self-consistent. Fitted to the screening in the random-phase approximation on r²SCAN's bands, its inverse range is 1.24 Å⁻¹.", "The search can still miss a lower structure. In 91 settled defects of a random sample, twelve further random starting structures at each charge that they held lowered the least energy at some Fermi level by over 0.1 eV in 11, in r²SCAN's first supercell. The median of those falls was 0.4 eV (17% of the gap), and the largest 1.9 eV. Counting unstable charges too, 27 of 424 states fell by over 0.1 eV. This record's values include no such further random structures.", "To scale any error here, 0.1 eV is 4.3% of this crystal's gap in HSE06. The tests and other runs of ours that the methods' notes cite mostly used earlier builds of the programs."], "on r²SCAN": ["Aligned by the mean electrostatic potential, HSE06's valence-band top lies 0.29 eV below r²SCAN's, and its conduction-band bottom 0.08 eV above r²SCAN's, whose gap is 1.94 eV with the supercell's settings. Unless it is said below, a deep level stays put while those edges move, so its depth changes by that edge's shift.", "With r²SCAN, VASP also relaxed the states that are stable or nearly so in a larger supercell, of 96 atoms whose images lie 13.4 Å apart, and corrected them likewise. That changed their energies by +0.02 eV at 0. The results include those changes, while the structures are the first cell's. Any other charge takes the change of the nearest one that was repeated. Counting from the valence-band top, the first cell alone gave no level in the gap.", "The defect is neutral at every Fermi level, with no level in the gap. No positive state was found to be stable in the gap (though the crossing (+2/0) lies only 0.31 eV inside the valence band).", "At a charge of 0, it has 4 P at 2.06 Å, where Al had 4 P at 2.37 Å.", "At a charge of +2 it or the atoms near it can rearrange, but the best such structure that was found misses being stable by 0.61 eV where it comes nearest: it has 4 P at 2.00 to 2.03 Å, where Al had 4 P at 2.37 Å, and 2 P atoms have moved 0.8 Å towards the defect's site, and two P have formed a bond of 2.25 Å.", "These energies put the crystal 3 meV per atom above its competing phases of other formulas, which is within the functional's error, so it is taken as level with them, which narrows the chemical potentials' range or fixes them.", "The chemical potentials rest on energies at 0 K in r²SCAN, by our DFT code, of the elements, the host and any competing phases, each relaxed within its symmetry and searched for lower magnetic states in small cells. Those phases were picked from lists of known and predicted crystals by earlier calculations and learned potentials' estimates, so one may have been missed. Unmeasured cells that seem to be only the host with a little of the guest weren't counted.", "The formation energy depends only on the difference between the two chemical potentials, and other pairs may give the same."], "on HSE06": ["Our DFT code then relaxed the perfect cell and two of the defect's structures in HSE06, on the same lattice. The perfect cell's atoms hardly moved. The valence-band top and the gap of 2.31 eV are HSE06's by our DFT code for the crystal's own cell, whose atoms were relaxed likewise, but on a k-mesh and with its symmetry kept. That hardly changed the gap.", "At each structure's end our DFT code searched for a lower electronic state, with the net spin free. The atoms were held in that search, so it can miss a state that is lower only once they have moved. For the states that count it found none more than 0.03 eV lower.", "With r²SCAN, VASP also relaxed the states that are stable or nearly so in a larger supercell, of 96 atoms whose images lie 13.4 Å apart, and corrected them likewise. That changed their energies by +0.02 eV at 0. HSE06 wasn't run in that cell, and its energies at those charges are given the same changes. Any other charge takes the change of the nearest one that was repeated.", "The defect is neutral at every Fermi level, with no level found in the gap. No positive state was found to be stable in the gap (though the crossing (+2/0) lies only 0.31 eV inside the valence band). No negative state was found to be stable in the gap.", "Counting from the valence-band top, the study from r²SCAN's energies, in the same gap, has no level in the gap.", "At a charge of 0, it has 4 P at 2.07 Å, where Al had 4 P at 2.37 Å.", "At a charge of +2 it can rearrange, but the best such structure that was found misses being stable by 0.61 eV where it comes nearest: it has 4 P at 2.00 to 2.03 Å, where Al had 4 P at 2.37 Å, and 2 P atoms have moved 0.8 Å towards the defect's site, and two P have formed a bond of 2.24 Å.", "The defect's own relaxation in HSE06 gained 0.01 eV at +2 and 0.00 eV at 0."], "on DD-RSH-CAM": ["Our DFT code then relaxed the perfect cell and two of the defect's structures in DD-RSH-CAM, on the same lattice. The perfect cell's atoms moved by up to 0.01 Å, which gained 0.01 eV, and the defect's structures were given the same moves beforehand. The valence-band top and the gap of 2.46 eV are DD-RSH-CAM's by our DFT code for the crystal's own cell, whose atoms were relaxed likewise, but on a k-mesh and with its symmetry kept. That widened the gap by 0.01 eV. DD-RSH-CAM's share of exact exchange falls from 100% at short range to 13% at long range, which is the inverse of the crystal's electronic permittivity, and is half way between at 0.4 Å.", "At each structure's end our DFT code searched for a lower electronic state, with the net spin free. The atoms were held in that search, so it can miss a state that is lower only once they have moved. For the states that count it found none more than 0.03 eV lower.", "With r²SCAN, VASP also relaxed the states that are stable or nearly so in a larger supercell, of 96 atoms whose images lie 13.4 Å apart, and corrected them likewise. That changed their energies by +0.02 eV at 0. DD-RSH-CAM wasn't run in that cell, and its energies at those charges are given the same changes. Any other charge takes the change of the nearest one that was repeated.", "The defect is neutral at every Fermi level, with no level found in the gap. No positive state was found to be stable in the gap (though the crossing (+2/0) lies only 0.23 eV inside the valence band). No negative state was found to be stable in the gap.", "Counting from the valence-band top, the study from r²SCAN's energies, in HSE06's gap of 2.3 eV, has no level in the gap.", "At a charge of 0, it has 4 P at 2.07 Å, where Al had 4 P at 2.37 Å.", "At a charge of +2 it can rearrange, but the best such structure that was found misses being stable by 0.46 eV where it comes nearest: it has 4 P at 2.00 to 2.03 Å, where Al had 4 P at 2.37 Å, and 2 P atoms have moved 0.8 Å towards the defect's site, and two P have formed a bond of 2.24 Å.", "The defect's own relaxation in DD-RSH-CAM gained 0.00 eV at +2 and 0.00 eV at 0."]}, "run_times": ["HSE06 single point, with a search for lower states, in our DFT code (48 atoms): 61 s on 8 vCPUs (AMD EPYC).", "HSE06 relaxation, with a search for lower states, in our DFT code, 3 runs (48 atoms): 26 to 145 s each on 8 vCPUs (AMD EPYC, Intel Xeon).", "HSE06 band edges of the host in our DFT code (8 atoms): 6 s on 16 vCPUs (AMD EPYC).", "HSE06 relaxation of the host's own cell in our DFT code (8 atoms): 13 s on 8 vCPUs (AMD EPYC).", "HSE06 band edges of the host in our DFT code (8 atoms): 11 s on 8 vCPUs (AMD EPYC).", "DD-RSH-CAM single point, with a search for lower states, in our DFT code (48 atoms): 70 s on 8 vCPUs (AMD EPYC).", "DD-RSH-CAM relaxation, with a search for lower states, in our DFT code, 3 runs (48 atoms): 40 to 138 s each on 8 vCPUs (AMD EPYC, Intel Xeon).", "DD-RSH-CAM band edges of the host in our DFT code (8 atoms): 5 s on 16 vCPUs (AMD EPYC).", "DD-RSH-CAM relaxation of the host's own cell in our DFT code (8 atoms): 17 s on 8 vCPUs (AMD EPYC).", "DD-RSH-CAM band edges of the host in our DFT code (8 atoms): 25 s on 8 vCPUs (Intel Xeon).", "HSE06 single point of a reference in our DFT code, 2 runs (1 to 12 atoms): 11 to 18 s each on 8 vCPUs (AMD EPYC).", "r²SCAN single point, with a search for lower states, in our DFT code, 2 runs (48 atoms): 25 to 26 s each on 8 vCPUs (AMD EPYC).", "r²SCAN single point of a reference in our DFT code, 2 runs (1 to 12 atoms): 5 to 7 s each on 8 vCPUs (AMD EPYC, Intel Xeon)."]}